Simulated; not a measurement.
{"formula": "Hf2NiPt5", "space_group": "Pbam", "property": "optical response and colour of a metal", "method": {"name": "r²SCAN", "program": "dft", "known_error": "In our tests on 21 metals, its reflectance near 633 nm missed the measured one by 4 percentage points in the median, but by 19 to 28 in copper, TiN and AuAl₂, and in an earlier test by 38 in VN."}, "notes": ["The spectrum is that of independent particles, without local fields or spin–orbit coupling. The free electrons' damping isn't calculated, but taken as 0.1 eV. The transitions between bands are smeared by 0.1 eV, and their lifetimes, which would smooth peaks and dips, are left out.", "A reflectance is a flat surface's at normal incidence, and the colour is that of its mirror reflection in daylight. They and ε are means over polarisations. The film is free-standing and has that mean ε, and the sunlight is AM1.5G. The sphere is far smaller than the wavelength, and a value for a range is a mean over photon energy. The dip is the lowest clear local minimum from 390 to 750 nm, and its place is only rough.", "The lowest plasmon is taken as the first energy at which ε₁ rises through zero with an ε₂ under 2, or under 5 if that zero is sharp. The strongest peak of energy loss can lie far higher. Over 8 eV ε₁ often grazes zero, so the plasmon can be many eV wide, and another zero could have counted. Its energy hasn't been tested against measurement."], "values": {"unscreened_plasma_energy_of_free_electrons_eV": 2.33, "polarisation_of_plasmon_and_onset": "none, as they are those of the mean ε", "lowest_plasmon_eV": 13.57, "interband_onset_eV": 0.56, "reflectance_percent": {"450 nm": 58, "550 nm": 55, "633 nm": 59, "650 nm": 59}, "permittivity_at_633_nm": {"ε1": 16, "ε2": 36}, "dip_in_reflectance": {"wavelength_nm": 520, "reflectance_percent": 55}, "interband_ε2": {"0.5 eV": 0.75, "0.75 eV": 1.9, "1 eV": 6.2, "1.25 eV": 18, "1.5 eV": 30, "2 eV": 35, "3 eV": 30, "5 eV": 11}, "colour_CIELAB": {"L*": 80, "a*": 3, "b*": -2, "C*": 3}, "sunlight_absorbed_by_an_opaque_piece_percent": 44, "daylight_through_a_10_nm_film_percent": 13, "width_of_hyperbolic_range_eV": 0.0, "absorption_of_a_small_sphere_in_water_um2_per_um3": {"400 to 700 nm": 7.1, "700 to 1350 nm": 1.4}, "mean_interband_ε2_from_800_to_2500_nm": 11}, "structure": {"cell": {"a": 5.606, "b": 11.207, "c": 3.965}, "sites": [["Hf", "4g", 0.2478, 0.1227, 0], ["Ni", "2b", 0, 0, 0.5], ["Pt", "2d", 0, 0.5, 0.5], ["Pt", "4g", 0.2415, 0.8793, 0], ["Pt", "4h", 0.0048, 0.2473, 0.5]], "relaxed_in": "r²SCAN", "starting_structure": "a calculated one from the Alexandria database"}, "ground_state": {"method": "r²SCAN", "program": "dft", "energy_above_hull_meV_per_atom": 3, "magnetic_order": "none"}, "notes_on_the_results": {"notes": ["The mean ε₁ first rises through zero at 0.39 eV, but with an ε₂ of 8.8 that is too damped to count as a plasmon. The lowest zero that is sharp, or has little loss, is the plasmon at 13.57 eV.", "Up to 8 eV, the mean ε₂ of the transitions between bands has a local peak of 39 at 1.8 eV. It first reaches 1 at 0.56 eV. A clear window, in which it stays under 1 just above the plasmon, is looked for only where the plasmon lies under 5 eV.", "The absorption of a small sphere of it in water has no strong, clear peak between 0.5 and 5 eV, but rises to 49 μm² per μm³ by 5 eV. The sphere's plasmon needs ε₁ near −3.5 and a small ε₂.", "From 3.36 eV to 3.60 eV, ε₁ is negative for one polarisation and positive for another, and that is the widest of several such stretches. But to count as hyperbolic it has to be larger in size than ε₂ in both, and no such range is 0.05 eV wide. Within that stretch it comes nearest at 3.52 eV, where ε is −1.6 + 22i along a, −2.4 + 21i along b and 0.97 + 22i along c."]}, "run_times": {"this_property": ["r²SCAN single point with independent-particle optics (16 atoms, 240 k-points, 120-point k-mesh for the optics, 318 bands, k·p interpolation between the k-points): 8.5 min on 4 vCPUs (Intel Xeon)."]}}